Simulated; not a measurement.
{"formula": "TiTaV4", "space_group": "F-43m", "property": "orbital make-up of the electronic states", "method": {"name": "r²SCAN, with Löwdin's projections of the states", "program": "our DFT code", "known_error": "In our tests on 61 crystals, our DFT code and VASP agreed within 0.05 eV on a centre and 1 point on a share nine times in ten, but another choice of orbitals often changes a share by 10 to 60% of itself, and typically moves a centre by 0.1 eV, or by 0.3 for an early metal's d and 0.7 for a metal's p."}, "notes": ["Our DFT code projects the states on free atoms' orbitals, made orthogonal by Löwdin's method, and our own script averages over energy, so counts and shares are approximate.", "A shell's centre is the mean energy of the middle 80% of its filled states, over all its element's atoms, and its marks are the means around their 10% and 90% points. Its count includes its share of the bonds, so a formally empty shell has one too.", "Energies are from the Fermi level, and states are counted down to −17 eV. A shell may have gaps between its marks, so its centre is a mean and needn't be a level. Weight in a distant band can pull a mark far out, and the centre too.", "Densities of states are of both spins, and are converged to about 5%, except beside narrow peaks and in dips. Those at the Fermi level are averaged over about 0.1 eV, so beside a steep edge they take in its tail.", "The rest of the states lies in shells that aren't named, such as most elements' outer s, or in no orbital, as between the atoms. Most metals' empty p shells aren't projected on, so their neighbours' counts and shares take in part of that weight.", "These states are calculated without spin–orbit coupling, which would split Ta 5d."], "caution": "The crystal's structure or ground state is in some doubt; see the notes after the results.", "values": {"filled_shells": {"Ti 3d": {"electrons_per_atom": 2.8, "centre_eV": -0.91, "lower_mark_eV": -2.8, "upper_mark_eV": -0.1}, "Ta 5d": {"electrons_per_atom": 4.1, "centre_eV": -1.29, "lower_mark_eV": -2.9, "upper_mark_eV": -0.3}, "V 3d": {"electrons_per_atom": 4.0, "centre_eV": -1.13, "lower_mark_eV": -2.8, "upper_mark_eV": -0.2}}, "states_at_the_fermi_level_per_eV_per_atom": 1.81, "mean_states_per_eV_per_atom_in_ranges_from_the_fermi_level": {"−1.5 to 0 eV": 1.9, "−0.3 to 0 eV": 2.26, "0 to 0.3 eV": 1.12, "0 to 1.5 eV": 0.66}, "shares_at_the_fermi_level_percent": {"V 3d": 58, "Ti 3d": 17, "Ta 5d": 9, "the rest": 16}, "states_at_the_fermi_level_per_eV_per_atom_of_its_element": {"Ti 3d": 1.86, "Ta 5d": 0.96, "V 3d": 1.58}}, "structure": {"cell": {"a": 7.088}, "sites": [["Ti", "4a", 0, 0, 0], ["Ta", "4c", 0.25, 0.25, 0.25], ["V", "16e", 0.625, 0.625, 0.625]], "relaxed_in": "r²SCAN", "starting_structure": "a calculated one from the Alexandria database"}, "ground_state": {"method": "r²SCAN", "program": "our DFT code", "energy_above_hull_meV_per_atom": 77, "magnetic_order": "ferromagnetic", "kind_of_order_is_decided_in_this_method": false}, "notes_on_the_results": {"notes": ["Within 1.5 eV of the Fermi level the density of states, per eV and atom and averaged over about 0.1 eV, is highest (2.85) at −0.50 eV. It stays above half of that from −1.18 to +0.08 eV. Within 1.5 eV of the Fermi level it is lowest (0.25) at +0.45 eV.", "The remaining notes are on the crystal's structure and ground state.", "The magnetic order is undecided, since the lowest states are too close to rank with confidence. DFT often gives a metal weak moments that the real one lacks, so this one's may not be real."]}, "run_times": {"this_property": ["Our DFT code, r²SCAN single point with density of states (6 atoms, 9×9×9 k-mesh, 16×16×16 k-mesh for the density of states, spin-polarised): 67 s on 4 vCPUs (AMD EPYC)."]}}